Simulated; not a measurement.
{"formula": "Rb2(H3PO4)(SeO4)", "space_group": "Pc", "property": "electric field gradients and quadrupole couplings", "method": {"name": "r²SCAN", "program": "dft", "known_error": "In our tests on 74 crystals, 83 quadrupole couplings of various elements lay typically 10% from the measured ones, and within 25% four times in five, though small ones can be far off."}, "notes": ["The gradients are for atoms at rest. Vzz is the tensor's principal value of largest size. A coupling is the size of eQVzz/h, for the isotope's tabulated quadrupole moment Q (Stone, IAEA, INDC(NDS)-0833, 2021). A site's number counts its element's sites in the structure's order.", "Our tests had no ²H. Where water or a CH₃, NH₃ or NH₄ group turns, a measured coupling is an average, and can be far smaller.", "The remaining notes are on the crystal's structure and ground state.", "The gap in r²SCAN is typically 20 to 30% too narrow, by our tests."], "caution": "Some of these results are doubtful; see the notes after them.", "structure": {"cell": {"a": 7.478, "b": 7.7, "c": 9.683, "beta": 128.17}, "sites": [["Rb", "2a", 0, 0.0689, 0], ["Rb", "2a", 0.2165, 0.4373, 0.436], ["H", "2a", 0.5089, 0.3417, 0.8344], ["H", "2a", 0.6421, 0.2626, 0.2519], ["H", "2a", 0.7306, 0.2267, 0.6061], ["P", "2a", 0.762, 0.4449, 0.4727], ["Se", "2a", 0.469, 0.0626, 0.9695], ["O", "2a", 0.2641, 0.0791, 0.3829], ["O", "2a", 0.4327, 0.2181, 0.0687], ["O", "2a", 0.4662, 0.1527, 0.8125], ["O", "2a", 0.5202, 0.4756, 0.8333], ["O", "2a", 0.7202, 0.0285, 0.6138], ["O", "2a", 0.7846, 0.2935, 0.3761], ["O", "2a", 0.7589, 0.3571, 0.618], ["O", "2a", 0.9509, 0.4282, 0.0537]], "relaxed_in": "r²SCAN", "starting_structure": "a calculated one from the Materials Project"}, "values": {"sites": {"Rb1": {"Vzz_1e21_V_per_m2": -2.88, "asymmetry": 0.93, "Vzz_axis": "at 46° to its shortest bond (to O)", "isotope": "87Rb", "quadrupole_coupling_size_MHz": 9.29, "highest_NQR_line_MHz": 5.27}, "Rb2": {"Vzz_1e21_V_per_m2": -3.21, "asymmetry": 0.49, "Vzz_axis": "at 38° to its shortest bond (to O)", "isotope": "87Rb", "quadrupole_coupling_size_MHz": 10.4, "highest_NQR_line_MHz": 5.39}, "H1": {"Vzz_1e21_V_per_m2": 1.82, "asymmetry": 0.11, "isotope": "2H", "quadrupole_coupling_size_MHz": 0.126, "highest_NQR_line_MHz": 0.098}, "H2": {"Vzz_1e21_V_per_m2": 2.02, "asymmetry": 0.17, "isotope": "2H", "quadrupole_coupling_size_MHz": 0.14, "highest_NQR_line_MHz": 0.111}, "H3": {"Vzz_1e21_V_per_m2": 2.21, "asymmetry": 0.11, "isotope": "2H", "quadrupole_coupling_size_MHz": 0.153, "highest_NQR_line_MHz": 0.119}, "P": {"Vzz_1e21_V_per_m2": -4.62, "asymmetry": 0.23}, "Se": {"Vzz_1e21_V_per_m2": -2.85, "asymmetry": 0.43}, "O1": {"Vzz_1e21_V_per_m2": 17.4, "asymmetry": 0.04, "isotope": "17O", "quadrupole_coupling_size_MHz": 10.8, "highest_NQR_line_MHz": 3.24}, "O2": {"Vzz_1e21_V_per_m2": 16.8, "asymmetry": 0.19, "isotope": "17O", "quadrupole_coupling_size_MHz": 10.4, "highest_NQR_line_MHz": 3.09}, "O3": {"Vzz_1e21_V_per_m2": 16.7, "asymmetry": 0.16, "isotope": "17O", "quadrupole_coupling_size_MHz": 10.3, "highest_NQR_line_MHz": 3.09}, "O4": {"Vzz_1e21_V_per_m2": 11.1, "asymmetry": 0.7, "isotope": "17O", "quadrupole_coupling_size_MHz": 6.89, "highest_NQR_line_MHz": 1.91}, "O5": {"Vzz_1e21_V_per_m2": 16.9, "asymmetry": 0.16, "isotope": "17O", "quadrupole_coupling_size_MHz": 10.4, "highest_NQR_line_MHz": 3.12}, "O6": {"Vzz_1e21_V_per_m2": 11.4, "asymmetry": 0.72, "isotope": "17O", "quadrupole_coupling_size_MHz": 7.05, "highest_NQR_line_MHz": 1.95}, "O7": {"Vzz_1e21_V_per_m2": 11.4, "asymmetry": 0.68, "isotope": "17O", "quadrupole_coupling_size_MHz": 7.06, "highest_NQR_line_MHz": 1.97}, "O8": {"Vzz_1e21_V_per_m2": 7.41, "asymmetry": 0.19, "isotope": "17O", "quadrupole_coupling_size_MHz": 4.59, "highest_NQR_line_MHz": 1.37}}}, "ground_state": {"method": "r²SCAN", "program": "dft", "energy_above_hull_meV_per_atom": 0, "magnetic_order": "none"}, "notes_on_the_results": {"notes": ["Where the asymmetry is near 1, Vzz's sign and axis say little.", "The remaining notes are on the crystal's structure and ground state.", "Learned potentials relaxed some other structures of this formula and put them higher, and DFT didn't calculate them, so one may still be lower."]}, "run_times": {"this_property": ["r²SCAN single point with electric field gradients (30 atoms, 90 k-points): 20 s on 16 vCPUs (AMD EPYC)."]}}